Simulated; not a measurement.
{"formula": "CaBiGaO4", "space_group": "Cmcm", "property": "refractive index and optical absorption", "method": {"name": "r²SCAN by independent particles, moved to HSE06's gap, without excitons, local fields, phonons or spin–orbit coupling", "program": "dft", "known_error": "In our tests on 54 crystals with direct gaps over 1.2 eV, it missed the refractive index measured below the gap by 3% on average, while Abbe numbers were about a quarter too high, and absorption near the edge was often only half the measured."}, "notes": ["If p, d or f levels of Bi form a band edge, spin–orbit coupling mixes them, which can brighten a weak or forbidden transition, though not one that parity forbids.", "The onsets share the error of HSE06's gap. In our tests on 56 compounds of Tl, Pb or Bi, HSE06 without spin–orbit coupling missed the measured gap by 0.5 eV on average, and was usually too wide.", "Coordinates of k are in the reciprocal axes of the conventional cell.", "The remaining notes are on the crystal's structure and ground state.", "With spin–orbit coupling a gap in r²SCAN is usually too narrow, so it needn't be nearer the real one than the gap without."], "caution": "Some of these results are doubtful; see the notes after them.", "structure": {"cell": {"a": 5.982, "b": 9.506, "c": 7.25}, "sites": [["Ca", "4a", 0, 0, 0], ["Bi", "4c", 0, 0.3312, 0.25], ["Ga", "4c", 0, 0.6508, 0.25], ["O", "8f", 0, 0.2415, 0.5453], ["O", "8g", 0.2301, 0.5118, 0.25]], "relaxed_in": "r²SCAN", "starting_structure": "a calculated one from the Alexandria database"}, "values": {"refractive_index_at_long_wavelengths": 2.11, "electronic_permittivity": 4.44, "refractive_index_at_589_nm": 2.2, "refractive_index_at_589_nm_by_polarisation": {"along a": 2.12, "along b": 2.22, "along c": 2.26}, "birefringence_at_long_wavelengths": 0.123, "birefringence_at_589_nm": 0.139, "abbe_number": 15, "onset_of_direct_absorption_at_1_per_μm_eV": 3.48, "onset_above_band_gap_eV": 0.72, "onset_of_direct_absorption_at_10_per_μm_eV": 3.53, "direct_absorption_at_589_nm_per_μm": 0, "efficiency_of_an_ideal_solar_cell_0.5_μm_thick_by_direct_absorption_percent": 1.1}, "ground_state": {"method": "r²SCAN", "program": "dft", "energy_above_hull_meV_per_atom": 92, "magnetic_order": "none"}, "notes_on_the_results": {"notes": ["Every transition is moved up by 0.63 eV, which makes the least direct gap 3.36 eV, as in HSE06. The band gap in HSE06 is 2.76 eV, and without phonons nothing is absorbed between the two.", "The transition across r²SCAN's least direct gap, at a point near k = (0, 1, 0.3), is forbidden or nearly so: its Kane energy 2|p|²/m is under 0.01 eV. The first transition at that point whose mean Kane energy is 1 eV or more lies 0.57 eV higher.", "The polarisations' onsets lie close together: their spread, from where one reaches 1 per μm to where all do, is 0.02 eV.", "Up to 10 eV, the mean ε₂, smoothed by 0.1 eV, has peaks of 4.2 at 5.4 eV and 4.5 at 7.1 eV.", "Sunlight (AM1.5G) offers 3.4 mA/cm² above the band gap of 2.76 eV, of which a film 500 nm thick on a mirror, with no reflection at its front, absorbs 0.5 by direct transitions. With only the radiative loss of a perfect absorber with that gap, a film's efficiency would be 1.1%. With so indirect a gap a real film also absorbs with a phonon's help, as silicon does, and could be far more efficient.", "Spin–orbit coupling, which is left out, narrows the least direct gap by 0.54 eV, and may move the onsets by as much. A solar cell's efficiency could be far from this one.", "The remaining notes are on the crystal's structure and ground state.", "Without spin–orbit coupling, a wide gap in r²SCAN of an oxide of Bi is typically within about 10% of the measured edge of absorption."]}, "run_times": {"this_property": ["HSE06 single point with band energies (14 atoms, 48 k-points, bands at 5 k-points): 24 s on 16 vCPUs (AMD EPYC).", "r²SCAN single point with independent-particle optics (14 atoms, 96 k-points, 48-point k-mesh for the optics, 116 bands, k·p interpolation between the k-points): 49 s on 4 vCPUs (AMD EPYC).", "r²SCAN single point with independent-particle optics (14 atoms, 96 k-points, 1 k-point for the optics, 33 empty bands): 15 s on 4 vCPUs (AMD EPYC).", "Together these used 11 vCPU-minutes."]}}